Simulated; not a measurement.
{"formula": "KCuZrS3", "space_group": "Cmcm", "property": "point defect", "of": {"defect": "Cu on K's site"}, "method": {"name": "HSE06 supercell at one k-point, with the atoms held where r²SCAN left them after a search in PBEsol, and corrected for its size", "program": "VASP 6.6.1, with our DFT code for the band gap and the permittivities, and pydefect 0.10.1 for the correction"}, "notes": ["Charges from +2 to −2 were calculated, in a supercell of 60 atoms whose images lie 9.8 Å apart. There, at one mean-value k-point, away from Γ, VASP relaxed 15 defect structures with PBEsol, and then, with r²SCAN, the best at each charge that the defect held. A relaxation stops, often at its first step in the second functional, once it is predicted to gain under 4 meV more in the first or 8 meV in the second, and that gain is counted. One that runs out of steps may have up to 50 meV left. The size correction (after Kumagai and Oba) uses a static permittivity of 7 to 56 by axis.", "VASP then ran HSE06 on one of the defect's structures and on the perfect cell, with the atoms held. Those are the states that were stable in r²SCAN or might become so, with any other spin that lay lowest in PBEsol but that neither of the two could hold, and the hybrid hasn't tested any other charge. The valence-band top is the perfect cell's highest level, moved by r²SCAN's step from its k-point to the true top, and the gap of 1.5 eV is HSE06's by our DFT code.", "Where Cu has a partly filled d or f shell, its levels are less sure, since its structures and spins come from semilocal functionals, and a hybrid too can misplace such a shell.", "The remaining notes are on the crystal's structure and ground state.", "r²SCAN puts Cu's and Ag's filled d levels too high, so such a compound's gap is typically 0.6 to 1.1 eV too narrow, and can close."], "caution": "Some of these results are doubtful; see the notes after them.", "structure": {"cell": {"a": 3.753, "b": 14.108, "c": 9.807}, "sites": [["K", "4c", 0, 0.2557, 0.25], ["Cu", "4c", 0, 0.5342, 0.25], ["Zr", "4a", 0, 0, 0], ["S", "4c", 0, 0.9368, 0.25], ["S", "8f", 0, 0.379, 0.5544]], "relaxed_in": "r²SCAN", "starting_structure": "a calculated one from the Materials Project"}, "values": {"host_band_gap_eV": 1.49, "stable_charges": [0], "transition_levels": []}, "ground_state": {"method": "r²SCAN", "program": "our DFT code", "energy_above_hull_meV_per_atom": 0, "magnetic_order": "none"}, "notes_on_the_results": {"notes": ["The defect is neutral at every Fermi level, with no level found in the gap. No positive state was found to be stable in the gap. No negative state was found to be stable in the gap.", "Counting from the valence-band top, the study from r²SCAN's energies, in the same gap, has no level in the gap.", "At a charge of 0, it has 3 S at 2.17 to 2.24 Å and 1 Cu at 2.50 Å, where K had 8 S at 3.17 to 3.46 Å, 2 Cu at 3.65 Å and 2 K at 3.75 Å (of which 2 K are now 4.15 Å away, 2 Cu are now 5.42 Å away and 5 S are now 3.96 to 5.13 Å away), and lies 2.1 Å off the site.", "At a charge of 0 it has moved so far that it is really an interstitial beside a vacancy. An electron that might trap itself beside it wasn't sought. Only the nearest neighbours are listed, so longer bonds may be left out."], "on_the_method": {"known_error": "This sort of defect wasn't checked systematically, but donors' levels deeper than 0.1 eV were 0.3 eV from measured ones on average, and anion vacancies' 0.5 eV."}}, "run_times": {"this_property": ["Our DFT code, r²SCAN single point (12 atoms, 48 k-points): 14 s on 4 vCPUs (Intel Xeon Platinum 8375C).", "Our DFT code, HSE06 single point with band energies (12 atoms, 81 k-points, bands at 2 k-points): 2.0 min on 16 vCPUs (Intel Xeon).", "Our DFT code, r²SCAN single point with band energies (12 atoms, 80 k-points, bands at 4 k-points): 18 s on 4 vCPUs (Intel Xeon).", "Our DFT code, r²SCAN DFPT Γ-point phonons, permittivity and Born charges with their ground state (12 atoms, 120 k-points, 675-point k-mesh for the density and further k-points of its own for the field's response): 2.8 min on 16 vCPUs (AMD EPYC).", "pydefect, finite-size charge corrections, 12 runs: 2 to 4 s each on 4 vCPUs (Intel Xeon), summing to 32 s.", "Its runs, timed or not, include those on the perfect crystal, and the semilocal search for the defect's structures."]}}